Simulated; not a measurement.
{"formula": "Cr3Se8", "space_group": "R-3", "property": "Bader charges", "method": {"name": "r²SCAN, with Bader's analysis of the density", "program": "our DFT code", "known_error": "In our tests on over 100 crystals, our DFT code's and VASP's mean charges of an element differed by 0.01 e in the median, and by about 0.3 e at most, in perchlorates, where our DFT code's match a calculation with all the electrons."}, "notes": ["Sites are numbered by element in the order of the structure's list, and are given only where an element's atoms differ by 0.05 e or more.", "A Bader charge is not an oxidation state: in a salt it's usually smaller, and in an alloy it also counts how the atoms share the space.", "Our own script averages the atoms' charges, and gives any maximum of the density on a bond between two like atoms of a non-metal or metalloid to those atoms.", "Electrons between the atoms, as in an electride, count as an atom's unless the density has a maximum there.", "The remaining notes are on the crystal's structure and ground state.", "r²SCAN can give a metal moments that are too large, or that the real one lacks, and can choose the wrong order."], "caution": "The crystal's structure or ground state is in some doubt; see the notes after the results.", "values": {"mean_charges_e": {"Cr": 1.23, "Se": -0.46}, "charges_of_unlike_sites_e": {"Se1": -0.65, "Se2": -0.4}, "mean_basin_volumes_Å3": {"Cr": 10.9, "Se": 24.7}}, "structure": {"cell": {"a": 8.568, "c": 10.858}, "sites": [["Cr", "9d", 0.5, 0, 0.5], ["Se", "6c", 0, 0, 0.128], ["Se", "18f", 0.0142, 0.2605, 0.3683]], "relaxed_in": "r²SCAN", "starting_structure": "a calculated one from the Alexandria database"}, "ground_state": {"method": "r²SCAN", "program": "our DFT code", "energy_above_hull_meV_per_atom": 31, "magnetic_order": "ferromagnetic"}, "notes_on_the_results": {"notes": ["The remaining notes are on the crystal's structure and ground state.", "The ground state's bands, in r²SCAN, touch or overlap only slightly, and that functional can close a real gap."]}, "run_times": {"this_property": ["Our DFT code, r²SCAN single point with Bader charges (11 atoms, 432 k-points, spin-polarised): 39 s on 16 vCPUs (AMD EPYC)."]}}